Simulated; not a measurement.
{"formula": "NbSbO4", "space_group": "Pna2_1", "property": "point defect", "of": {"defect": "Sn on Sb's site"}, "method": {"name": "r²SCAN supercell at one k-point, searched from several starting structures in PBEsol, relaxed in VASP, given its energies by single points in our DFT code, corrected for its size, and set against HSE06's band edges", "program": "VASP 6.6.1 for the supercells' structures, with our DFT code for their energies, our DFT code for the band edges and the permittivity, and pydefect 0.10.1 for the correction", "known_error": "Twenty donors' levels were 0.15 eV from measured ones on average, but the seven deeper than 0.1 eV were 0.4 off and the worst 1.4; formation energies were 0.5 eV off for Schottky and Frenkel pairs, nearly all in halides, and a like calculation of neutral oxygen vacancies was 0.8 eV off. All those tests but the oxygen vacancies' had VASP's energies for the supercells, and not our DFT code's. The cells weren't relaxed again in our DFT code, which would usually change the energies only slightly. A capture's relaxation and emission peak are more sensitive to that."}, "notes": ["Charges from +1 to −1 were calculated, in a supercell of 96 atoms whose images lie 11.1 Å apart. There, at one mean-value k-point, away from Γ, VASP relaxed nine defect structures with PBEsol, and then, with r²SCAN, the best at each charge that the defect held. A relaxation stops, often at its first step in the second functional, once it is predicted to gain under 4 meV more in the first or 8 meV in the second, and that gain is counted. One that runs out of steps may have up to 50 meV left. The size correction (after Kumagai and Oba) uses a static permittivity of 28 to 127 by axis.", "Only the nearest neighbours are listed, so longer bonds may be left out. In such a compound of Nb, HSE06's gap may be too wide as well as too narrow, and the levels' depths err with it. The edges' error also passes into the formation energies of charged states, and of those with a shallow or localised carrier.", "The remaining notes are on the crystal's structure and ground state.", "The gap in r²SCAN is typically 20 to 30% too narrow, by our tests."], "structure": {"cell": {"a": 5.567, "b": 4.93, "c": 11.915}, "sites": [["Nb", "4a", 0.1066, 0.014, 0], ["Sb", "4a", 0.0405, 0.4521, 0.253], ["O", "4a", 0.0768, 0.7025, 0.4361], ["O", "4a", 0.138, 0.2188, 0.5373], ["O", "4a", 0.1474, 0.8343, 0.8359], ["O", "4a", 0.1729, 0.1667, 0.1462]], "relaxed_in": "r²SCAN", "starting_structure": "a measured one from the Crystallography Open Database"}, "values": {"host_band_gap_eV": 3.73, "stable_charges": [1, -1], "further_charges_may_be_stable": true, "transition_levels": [{"charges": "+1/-1", "above_valence_band_eV": 1.45, "below_conduction_band_eV": 2.27}], "formation_energy_with_fermi_level_at_valence_band_top_eV": {"+1": -0.29, "0": 1.26, "-1": 2.62}, "formation_energy_with_fermi_level_in_mid_gap_eV": 0.75, "growth_for_these_energies": {"favours_the_defect": "most", "chemical_potentials_from_elements_at_0_K_eV": {"Sn": -0.67, "Sb": 0.0}, "in_equilibrium_with": ["elemental Sb", "solid Nb₂O₅ from the Materials Project", "solid SnO₂ from the Materials Project"]}, "capture_of_a_carrier": {"charge_before": 0, "captures": "electron", "zero_phonon_line_eV": 2.37, "relaxation_energy_eV": 1.0, "mean_phonon_energy_meV": 56, "huang_rhys_factor": 17.8, "classical_barrier_to_nonradiative_capture_eV": 0.47, "emission_peak_if_radiative_eV": 1.37, "emission_width_at_300_K_eV": 0.63}}, "ground_state": {"method": "r²SCAN", "program": "our DFT code", "energy_above_hull_meV_per_atom": 0, "magnetic_order": "none"}, "notes_on_the_results": {"notes": ["Aligned by the mean electrostatic potential, HSE06's valence-band top lies 0.42 eV below r²SCAN's, and its conduction-band bottom 0.38 eV above r²SCAN's, whose gap is 2.92 eV with the supercell's settings. These values leave out spin–orbit coupling, which narrows the ground state's gap by 0.02 eV. Unless it is said below, a deep level stays put while those edges move, so its depth changes by that edge's shift.", "The formation energies and levels are from single points in our DFT code with r²SCAN, at the same k-point, on the structures that VASP relaxed: the perfect cell's and the defect's at charges of +1, 0 and −1. The elements' energies are our DFT code's too, as the chemical potentials are. The structures, the spins, the orbitals that decide which states count and the relaxation that follows a capture are VASP's. So are r²SCAN's own gap and band edges above, and the energy by which the perfect crystal traps a carrier, which therefore compares only roughly with the energies here.", "The level (+1/−1) takes more than one electron at once, but there the charge 0 lies 0.10 eV higher, so near that a negative U isn't shown.", "At a charge of −1, it has 5 O at 2.17 to 2.55 Å, where Sb had 5 O at 2.02 to 2.51 Å. At a charge of +1, it has 5 O at 1.98 to 2.17 Å, where Sb had 3 O at 2.02 to 2.08 Å.", "At a charge of 0 the defect can capture an electron from the conduction-band bottom, which frees 2.37 eV. The atoms then move, by 3.3 amu^½ Å in mass-weighted distance, and give 1.00 eV to phonons, so the emission peaks at 1.37 eV. Of that relaxation, 0.27 eV is the correction for the cell's size, mostly for the ions' polarisation beyond it. The motion and its forces are only those within the cell. By the forces that set off that motion, the phonons' mean energy is 56 meV, and so the Huang–Rhys factor is 18. That makes the band 0.56 eV wide at half its height in the cold, and 0.63 eV at 300 K. The two states' parabolas cross 0.47 eV up, which is the classical barrier to capture without light. Any error in HSE06's gap passes into these energies. This capture is at the level (0/−1), 1.36 eV above the valence-band top and 2.37 eV below the conduction-band bottom. That isn't among the levels above, since the state at a charge of 0 misses being stable by 0.10 eV where it comes nearest. In that state, with one unpaired electron and 47% of the atoms' spin on one Sn, it has 5 O at 2.04 to 2.37 Å, where Sb had 4 O at 2.02 to 2.48 Å. Stiff modes rule the phonons' mean energy, so the Huang–Rhys factor is a lower bound. The electron is taken from its band's edge, though by this method it first traps itself in this crystal, by 0.38 eV, which would lower the zero-phonon line by as much. In our tests in GaN, this method's emission peaks were 0.15 to 0.9 eV too low.", "O₂ is taken as no richer than at 1000 K and 1 bar, and all else is at 0 K. With the Fermi level less than 0.29 eV above the valence-band top, or less than 1.11 eV below the conduction-band bottom, its energy is below zero, so it would form until it had pushed the Fermi level back."]}, "run_times": {"this_property": ["Our DFT code, r²SCAN single point (24 atoms, 24 k-points): 15 s on 4 vCPUs (AMD EPYC).", "Our DFT code, HSE06 single point (24 atoms, 24 k-points): 84 s on 16 vCPUs (AMD EPYC).", "Our DFT code, HSE06 single point with band energies (24 atoms, 24 k-points, bands at 1 k-point): 95 s on 16 vCPUs (AMD EPYC).", "Our DFT code, r²SCAN single point with band energies (24 atoms, 64 k-points, bands at 4 k-points): 27 s on 4 vCPUs (AMD EPYC).", "Our DFT code, r²SCAN DFPT Γ-point phonons, permittivity and Born charges with their ground state (24 atoms, 24 k-points, further k-points of its own for the field's response): 3.2 min on 16 vCPUs (Intel Xeon).", "Our DFT code, r²SCAN DFPT Γ-point phonons with their ground state (24 atoms, 120 k-points): 7.3 min on 16 vCPUs (Intel Xeon).", "pydefect, finite-size charge corrections, 10 runs: 2 to 3 s each on 4 vCPUs (AMD EPYC), summing to 22 s.", "Our DFT code, r²SCAN single point, 4 runs (96 atoms, 1 k-point): from 62 s to 2.2 min (spin-polarised) on 4 vCPUs (Intel Xeon), summing to 6.2 min.", "Its runs, timed or not, include those on the perfect crystal, and any on an element, but not those behind its hull of competing phases."]}}